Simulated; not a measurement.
{"formula": "Dy(OH)2Br", "space_group": "P2_1/m", "property": "refractive index and optical absorption", "method": {"name": "r²SCAN+rVV10 by independent particles, moved to HSE06's gap, without excitons, local fields, phonons or spin–orbit coupling", "program": "our DFT code", "known_error": "We have no test with 4f electrons held in the core, and in our tests on 54 other crystals with direct gaps over 1.2 eV, it missed the refractive index measured below the gap by 3% on average."}, "notes": ["Local fields would lower the index and the absorption most for light polarised perpendicular to its layers. In our tests on four layered semiconductors, that index less the one within the layers was 0.2 to 0.6 too high, so a large birefringence may be half the real one, and a small one many times too small or of the wrong sign. The 4f electrons of Dy are held in the core, so every transition from or to them is missing, and the real crystal can absorb light below these onsets.", "The remaining notes are on the crystal's structure and ground state.", "Dy is calculated as trivalent, with its 4f electrons held in the core, so their moment and levels are left out. Its PAW file is pslibrary's, regenerated with an added f projector that was set by agreement with VASP.", "The gap in r²SCAN+rVV10 is usually too narrow, but the 4f levels that are left out, above all Pr's and Tb's, can really lie inside a wide gap, and make the real one narrower still."], "structure": {"cell": {"a": 6.173, "b": 3.674, "c": 6.871, "beta": 107.56}, "sites": [["Dy", "2e", 0.2118, 0.25, 0.392], ["O", "2e", 0.0508, 0.25, 0.6551], ["O", "2e", 0.605, 0.25, 0.4179], ["H", "2e", 0.1503, 0.25, 0.7946], ["H", "2e", 0.6203, 0.25, 0.2816], ["Br", "2e", 0.7268, 0.25, 0.9309]], "relaxed_in": "r²SCAN+rVV10", "starting_structure": "a calculated one, made by putting other elements into a structure from the Materials Project or the Crystallography Open Database and relaxing it with the learned potential PET-OMat"}, "values": {"refractive_index_at_long_wavelengths": 1.89, "electronic_permittivity": 3.59, "refractive_index_at_589_nm": 1.92, "refractive_index_at_589_nm_by_polarisation": {"nearly perpendicular to the bc plane": 1.87, "along b": 1.94, "at 4° from c": 1.96}, "birefringence_at_long_wavelengths": 0.083, "birefringence_at_589_nm": 0.087, "abbe_number": 43, "onset_of_direct_absorption_at_1_per_μm_eV": 5.91, "onset_above_band_gap_eV": 0.71, "onset_of_direct_absorption_at_10_per_μm_eV": 6.27, "direct_absorption_at_589_nm_per_μm": 0, "efficiency_of_an_ideal_solar_cell_0.5_μm_thick_by_direct_absorption_percent": 0.0}, "ground_state": {"method": "r²SCAN+rVV10", "program": "our DFT code", "energy_above_hull_meV_per_atom": 0, "magnetic_order_without_4f_moments": "none"}, "notes_on_the_results": {"notes": ["Every transition is moved up by 0.82 eV, which makes the least direct gap 5.20 eV, as in HSE06. That is also its band gap.", "The transition across r²SCAN+rVV10's least direct gap, at Γ, is forbidden or nearly so: its Kane energy 2|p|²/m is under 0.01 eV. The first transition at that point whose mean Kane energy is 1 eV or more lies 0.71 eV higher.", "Direct absorption that is under 1 per μm, but can still matter in a thick piece, begins at the least direct gap of 5.20 eV.", "Some polarisation reaches 1 per μm at 5.77 eV, and at 6.35 eV all of them do, a spread of 0.59 eV. The first polarisation lies along b and the last at 6° from c, 90° apart.", "Up to 12 eV, the mean ε₂, smoothed by 0.1 eV, has peaks of 5.9 at 8.5 eV and 4.9 at 9.8 eV.", "The onsets share the error of HSE06's gap. In our tests on crystals other than halides to which it gave 4 to 6 eV, HSE06 missed 14 measured band gaps by 0.4 eV on average, nearly always too narrow, and 28 edges of absorption by as much, either way."]}, "run_times": {"this_property": ["Our DFT code, HSE06 single point with band energies (12 atoms, 45 k-points, bands at 2 k-points): 32 s on 16 vCPUs (Intel Xeon).", "Our DFT code, r²SCAN+rVV10 single point with independent-particle optics (12 atoms, 120 k-points, 60-point k-mesh for the optics, 76 bands, k·p interpolation between the k-points): 53 s on 4 vCPUs (Intel Xeon).", "Our DFT code, r²SCAN+rVV10 single point with independent-particle optics (12 atoms, 120 k-points, 1 k-point for the optics, 31 empty bands): 26 s on 4 vCPUs (Intel Xeon).", "Together these used 14 vCPU-minutes."]}}